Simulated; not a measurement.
{"formula": "Ca2N", "space_group": "R-3m", "property": "the elastic constants, and the bulk, shear and Young's moduli", "method": {"name": "small strains, starting from the crystal as relaxed in optB88-vdW", "program": "VASP 6.6.1", "run_in": "optB88-vdW", "as_run": ["VASP strained the relaxed crystal, in optB88-vdW."], "by_quantity": ["bulk modulus: optB88-vdW, Hill's mean"], "in_general": "The cell is strained slightly along each independent direction, its atoms are relaxed, and the elastic constants are read from the stresses, in the ground state's own method and magnetic order. The moduli are Hill's means for a dense polycrystal at 0 K. They say how a perfect crystal gives at first, and nothing of when it yields or breaks. Our DFT code, VASP or ABINIT gives the forces and stresses, and our own scripts fit the constants to them. Outside our DFT code they also relax the atoms, and they correct VASP's stress for its cutoff."}, "notes": ["VASP strained the relaxed crystal, in optB88-vdW."], "caution": "Some of these results are doubtful; see the notes after them.", "structure": {"cell": {"a": 3.575, "c": 18.961}, "sites": [["Ca", "6c", 0, 0, 0.2674], ["N", "3a", 0, 0, 0]], "relaxed_in": "optB88-vdW", "starting_structure": "a measured one from the Crystallography Open Database"}, "values": {"bulk_modulus_in_GPa": 37, "shear_modulus_in_GPa": 16, "Young's_modulus_in_GPa": 43}, "notes_on_the_results": {"notes": ["Elastic constants in GPa (atoms relaxed under strains of about 2%, x along a and y in the plane of a and b): C₁₁ = 105, C₁₂ = 29.3, C₁₃ = 7.0, C₃₃ = 58.5, C₄₄ = 4.1, C₁₄ = −1.4.", "A polycrystal, by Hill's mean: bulk modulus 37.1 GPa, shear modulus 16.4 GPa, Young's modulus 42.9 GPa, Poisson's ratio 0.31. The crystal is so anisotropic that the mean is only a rough guide, since Reuss's and Voigt's bounds put the shear modulus between 8.6 and 24.3 GPa."]}, "run_times": {"this_calculation": ["The learned potential PET-OMat, finite-difference Hessian to precondition DFT's relaxation, 4 runs (3 atoms): 10 s each on 4 vCPUs (AMD EPYC), summing to 40 s.", "VASP, optB88-vdW relaxation in a fixed cell for the elastic constants, 4 runs (3 atoms, 21×21×21 k-mesh, 3 steps): 29 to 35 min each on 16 vCPUs, summing to 2.1 h.", "Together these used 34 vCPU-hours."]}}